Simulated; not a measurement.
{"formula": "KCuSe3", "space_group": "C2/c", "property": "orbital make-up of the electronic states", "method": {"name": "r²SCAN+rVV10, with Löwdin's projections of the states", "program": "our DFT code", "known_error": "In our tests on 61 crystals, our DFT code and VASP agreed within 0.05 eV on a centre and 1 point on a share nine times in ten, but another choice of orbitals often changes a share by 10 to 60% of itself, and typically moves a centre by 0.1 eV, or by 0.3 for an early metal's d and 0.7 for a metal's p."}, "notes": ["Our DFT code projects the states on free atoms' orbitals, made orthogonal by Löwdin's method, and our own script averages over energy, so counts and shares are approximate.", "A shell's centre is the mean energy of the middle 80% of its filled states, over all its element's atoms, and its marks are the means around their 10% and 90% points. Its count includes its share of the bonds, so a formally empty shell has one too.", "Energies are from the Fermi level, and states are counted down to −12 eV, or −17 for K 3p and Se 4p. A shell may have gaps between its marks, so its centre is a mean and needn't be a level. Weight in a distant band can pull a mark far out, and the centre too.", "Densities of states are of both spins, and are converged to about 5%, except beside narrow peaks and in dips. Those at the Fermi level are averaged over about 0.1 eV, so beside a steep edge they take in its tail.", "The empty d shell of K isn't projected on, though those of Ca, Sr and Ba are. So the other atoms' figures take in part of that weight, and can read up to about a fifth higher than they would beside one of those three.", "The rest of the states lies in shells that aren't named, such as most elements' outer s, or in no orbital, as between the atoms. Most metals' empty p shells aren't projected on, so their neighbours' counts and shares take in part of that weight.", "These states are calculated without spin–orbit coupling, which would split Se 4p."], "structure": {"cell": {"a": 6.857, "b": 9.831, "c": 7.299, "beta": 102.49}, "sites": [["K", "4e", 0, 0.2086, 0.25], ["Cu", "4e", 0, 0.5618, 0.25], ["Se", "4e", 0, 0.8194, 0.25], ["Se", "8f", 0.216, 0.4576, 0.0619]], "relaxed_in": "r²SCAN+rVV10", "starting_structure": "a calculated one from the Alexandria database"}, "values": {"filled_shells": {"K 3p": {"electrons_per_atom": 6.0, "centre_eV": -13.96, "lower_mark_eV": -14.2, "upper_mark_eV": -13.7}, "Cu 3d": {"electrons_per_atom": 9.6, "centre_eV": -2.82, "lower_mark_eV": -4.1, "upper_mark_eV": -1.4}, "Se 4p": {"electrons_per_atom": 4.5, "centre_eV": -3.22, "lower_mark_eV": -6.2, "upper_mark_eV": -0.8}}, "states_at_the_fermi_level_per_eV_per_atom": 0.2, "mean_states_per_eV_per_atom_in_ranges_from_the_fermi_level": {"−1.5 to 0 eV": 0.57, "−0.3 to 0 eV": 0.26, "0 to 0.3 eV": 0.27, "0 to 1.5 eV": 0.26}, "shares_at_the_fermi_level_percent": {"Se 4p": 75, "Cu 3d": 15, "the rest": 10}, "states_at_the_fermi_level_per_eV_per_atom_of_its_element": {"Cu 3d": 0.15, "Se 4p": 0.26}}, "ground_state": {"method": "r²SCAN+rVV10", "program": "our DFT code", "energy_above_hull_meV_per_atom": 46, "magnetic_order": "none"}, "notes_on_the_results": {"notes": ["Within 1.5 eV of the Fermi level the density of states, per eV and atom and averaged over about 0.1 eV, is highest (0.86) at −1.25 eV. Within 1.5 eV of the Fermi level it is lowest (0.11) at +0.75 eV.", "The remaining notes are on the crystal's structure and ground state.", "The crystal's relaxation began in space group P-1 with 10 atoms in the primitive cell, and ended within 0.03 Å of the higher symmetry of space group C2/c."]}, "run_times": {"this_property": ["Our DFT code, r²SCAN+rVV10 single point with density of states (10 atoms, 245 k-points, 1,296-point k-mesh for the density of states): 82 s on 16 vCPUs (Intel Xeon)."]}}